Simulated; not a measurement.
{"material": "Al0.67Sc0.33N with Ti on 18.8% of the cation sites and compensating vacancies on 6.25% of the cation sites, stress-free", "series": ["Wurtzites with 9 Ti on cation sites and 3 cation vacancies, in a cell of 48 formula units, stress-free: the host changes", "Al0.67Sc0.33N with 9 X on cation sites and 3 cation vacancies, in a cell of 48 formula units, stress-free: the element X changes", "Al0.67Sc0.33N with 3n Ti on cation sites and n cation vacancies, in a cell of 48 formula units, stress-free: the number n changes"], "method": "Plane-wave PAW DFT in our DFT code, with static nuclei, in a neutral periodic cell of 48 formula units, Al20Sc16Ti9N48. Structures were searched with the learned potential PET-MAD, which also proposed the steps, and relaxed on r²SCAN+rVV10's forces at the k-point (¼, ¼, ¼). Values in r²SCAN, PBEsol and LDA are each relaxed again in that functional, on its own lattice, and HSE06's are single points on the r²SCAN+rVV10 structures. Energies, gaps and charges are taken on four k-points that include Γ, after a search for lower electronic states, which also tries spin in the main method, and in the others if the gap is narrow. A gap is between the last filled and the first empty level there, a defect's included. The smooth cutoff is centred at 570 eV, or 510 eV in HSE06. The cell's size and c/a are free, and it keeps its hexagonal shape. The cations are in one fixed quasi-random arrangement. Coordinations are Hoppe's effective ones, with their weighted bond lengths. The dopants' and vacancies' sites aren't searched again in the reversed state, so it can differ in energy.", "known_errors": ["The checks against measurements give mean differences, for r²SCAN+rVV10 unless another method is named. Our marks were set beforehand. A value's is in brackets, and changes between compositions or stresses have to be within 50% of their size, with 80% going the right way.", "The polarisation, against the remanent one of AlScN, AlBN, AlYN, AlGdN, GaScN and ZnMgO films: 7% off on 15 values (mark 10%); the changes are 37% off; 6 of 6 go the right way. This met our marks.", "The steepest slope of a uniform reversal's energy against its polarisation, in stress-free cells, against alloy films' coercive fields: 4.0 times as large on 9 values (mark 50%). This missed our marks. In clamped AlScN it's 6 times. Films switch by nuclei and moving walls.", "That slope's relative changes, against those of coercive fields: the changes are 39% off; 12 of 14 go the right way. This met our marks.", "Barriers have no measured values. Other dopants weren't checked, nor the effects of vacancies.", "VASP's r²SCAN+rVV10 differs by 1% on 6 barriers (of 228 meV per formula unit on average).", "In undoped crystals, on 24 barriers (of 409 meV per formula unit on average), the differences from the RPA are 3% for r²SCAN+rVV10, 4% for r²SCAN, 8% for PBEsol, 4% for LDA and 2% for HSE06.", "The free path is searched twice, the second time harder, and the lower sound one is kept. ", "Our DFT code warns that the Berry phases' mesh is coarse, but 2×2×4 k-points changed 7 polarisations by 0.2% at most.", "Another quasi-random arrangement of the dopants changed 12 uniform barriers by 4% on average, and 19 meV per formula unit at most."], "doubts": ["Some of these results are doubtful; see the notes after them."], "starting_state": {"r²SCAN+rVV10": {"a_A": 3.431, "c_A": 4.464, "c_over_a": 1.301, "mean_u": 0.4656, "least_and_most_buckling_of_a_column_A": [-0.05, 0.32], "volume_per_cation_site_A3": 22.75, "by_element": {"Al": {"coordination": 4.0, "bond_A": 1.926, "bader_charge_e": 2.5}, "Sc": {"coordination": 4.6, "bond_A": 2.118, "bader_charge_e": 1.89}, "Ti": {"coordination": 4.4, "bond_A": 1.969, "bader_charge_e": 2.05}, "N": {"coordination": 3.9, "bond_A": 1.989, "bader_charge_e": -2.06}}}, "gap_eV": {"r²SCAN+rVV10": 1.48, "HSE06": 2.27}}, "uniform_reversal": {"by the layered hexagonal structure": {"motion": "Each buckled layer flattens, and buckles the other way.", "no_band_to_a_reversed_state": "In r²SCAN+rVV10 the reversed state had 11 of its 24 columns turn back. It ended with a mean buckling of -0.15 Å the reversed way, 13 columns flat, and its atoms 0.14 Å rms sideways from their sites."}}, "notes_on_the_results": {"doubts": ["In PBEsol, the wurtzite phase flattened into the non-polar layered structure. It ended with a mean buckling of 0.04 Å, 23 columns flat, and its atoms 0.13 Å rms sideways from their sites.", "In LDA, the wurtzite phase flattened into the non-polar layered structure. It ended with a mean buckling of 0.03 Å, 23 columns flat, and its atoms 0.13 Å rms sideways from their sites."]}, "run_times": ["one route's r²SCAN+rVV10 relaxations and elastic bands in our DFT code, with starts and steps from PET-MAD (93 atoms): 311 s on 8 vCPUs (AMD EPYC).", "r²SCAN+rVV10 single points in our DFT code, with a search for lower electronic states and Bader charges (93 atoms): 909 s on 16 vCPUs (Intel Xeon).", "the phases, bands and saddle relaxed again in r²SCAN, in our DFT code, with steps from PET-MAD (93 atoms): 251 s on 8 vCPUs (AMD EPYC).", "r²SCAN single points in our DFT code, with a search for lower electronic states (93 atoms): 309 s on 16 vCPUs (AMD EPYC).", "the phases, bands and saddle relaxed again in PBEsol, in our DFT code, with steps from PET-MAD (93 atoms): 226 s on 8 vCPUs (AMD EPYC).", "PBEsol single points in our DFT code, with a search for lower electronic states (93 atoms): 74 s on 16 vCPUs (AMD EPYC).", "the phases, bands and saddle relaxed again in LDA, in our DFT code, with steps from PET-MAD (93 atoms): 195 s on 8 vCPUs (AMD EPYC).", "LDA single points in our DFT code, with a search for lower electronic states (93 atoms): 74 s on 16 vCPUs (AMD EPYC).", "HSE06 single points in our DFT code, with a search for lower electronic states (93 atoms): 78 s on one H200."]}